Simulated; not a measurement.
{"material": "amorphous SiO₂/largely crystalline HfO₂ with an oxide layer of 75% Nb and 25% Sr", "family": "dipole layers between amorphous silica and largely crystalline hafnia", "design": {"dopant": "Sr", "codopant": "Nb", "share": 75}, "added_cations_1e14_per_cm2": {"Nb": 5.44, "Sr": 1.81}, "method": "Learned potentials made this structure. NEP89 quenched the two films, and PET-MAD relaxed them, and then, with every mass set to 25 u, melted the middle of the stack at 5000 K, held it at 3200 K for 4.5 ps, cooled it to 1400 K in 9 ps and then to 100 K, and relaxed it. r²SCAN at 500 eV (PAW, Γ point, dipole correction) then relaxed it for up to 12 steps, towards 0.12 eV/Å. Atoms tagged 0 stayed where the potentials put them, and those tagged 2 moved as one body. The undoped stacks' and crystalline oxides' values were calculated beforehand in the DFT code, with the same PAW files. A threshold shift is the vacuum step of a blank, which is the same stack with a layer of HfO₂, less this stack's.", "check_against_measurements": "This method missed its check: for six elements, differences between mean shifts were 0.32 V off, where 0.25 was allowed and predicting no change gives 0.44. That supports a large change's direction, and not its size. The other quantities are unchecked. No measured shift was compared for Nb. Measured with Sr alone, in other stacks: the most negative of five caps of unknown dose (Kirsch et al., Applied Physics Letters, 2008), whose shifts were 0.25 to 0.6 V in size (Sivasubramani et al., VLSI Symposium 2007).", "limits": "There is no silicon channel, gate metal or fixed charge, and the layer was put at the interface by hand. The potentials have no explicit long-range electrostatics. PET-MAD's energies favour large dipoles more than r²SCAN's do, so it probably exaggerates differences between layers. The slab's free faces can set its gap. The melt's height is fixed by an assumed volume for each oxide, which the added thickness mostly repeats.", "note": "This is one small glass. Its step scatters from glass to glass by 0.6 to 1.2 V, depending on the layer, so only the mean of many is a prediction. A state's shares are as the DFT code divides it among the atoms, and another division would give other shares.", "zero_of_the_shifts": "The blank only adds HfO₂ to HfO₂, which should shift nothing, yet its vacuum step lies 0.26 ± 0.05 V from that of the stack with no layer, for an unknown cause. So the zero of these shifts is unsure by about that much, and those from the blank were mostly more negative than the measured ones.", "threshold_shift_of_all_cells_V": {"mean": -0.516, "standard_error": 0.071, "cells": 128, "mean_from_the_stack_with_no_layer": -0.252}, "r2SCAN": {"vacuum_step_hafnia_less_silica_eV": -0.842, "slab_gap_eV": 2.735, "highest_filled_state_shares": {"Si": 0.03, "O": 0.94, "Hf": 0.0, "Nb": 0.0, "Sr": 0.02}, "lowest_empty_state_shares": {"Si": 0.01, "O": 0.3, "Hf": 0.02, "Nb": 0.66, "Sr": 0.0}, "threshold_shift_V": -1.18, "largest_force_left_eV_per_angstrom": 0.104, "dopants": {"Nb": {"effective_coordination_number": 4.73, "oxygen_bond_angstrom": 1.92, "share_of_its_oxygens_on_Si": 0.29, "share_of_its_oxygens_on_Hf": 0.61}, "Sr": {"effective_coordination_number": 4.79, "oxygen_bond_angstrom": 2.5, "share_of_its_oxygens_on_Si": 0.4, "share_of_its_oxygens_on_Hf": 0.5}}, "Si_O_Si_bridges": 43, "oxygens_on_one_Si": 10, "O_O_bonds": 0}, "structure_from_the_learned_potentials": {"cell_angstrom": [10.5, 10.5, 30.0], "elements": "Si O Si O Si O Si Si O O O Si O Si O O O Si O O O O Si O Si O O O O Si O O O O O O Si Si Si Si Si O O O O O Si O O O O O O O O O Si O O O Si Si O O O Si O Si O O Si Si O O Hf Hf O O Hf O Hf O O O O Hf Hf O Hf O Hf O O Hf O O O O O Hf O Hf O O O O Hf O O O O Hf O O Hf O O Hf Hf O O Hf O Hf Hf O Hf O O O Hf O O O Hf O O O O O O Hf Hf O Nb O O O Nb O O O Sr Nb Nb Nb O O Nb O O O O O O Sr O O O", "tags": "0101000011111101111111011001100100101110100001111000001000010100110100101212211221211221122211122111212111112212111122111222121212212212221212221111111111111111111111111", "positions_angstrom": [[3.743, 9.258, 7.491], [5.102, 3.004, 11.443], [0.996, 9.025, 6.65], [3.545, 1.085, 10.818], [5.669, 6.847, 7.658], [3.729, 0.395, 7.705], [1.188, 6.043, 6.331], [9.689, 3.949, 6.099], [8.829, 9.031, 13.153], [2.948, 9.487, 12.409], [8.616, 3.778, 12.75], [8.765, 0.944, 9.516], [0.898, 8.073, 10.547], [1.367, 4.17, 11.078], [6.398, 7.084, 9.083], [7.825, 6.478, 13.315], [3.639, 4.536, 12.92], [7.598, 5.044, 12.52], [0.182, 4.404, 10.025], [9.335, 9.943, 9.96], [6.182, 4.69, 13.13], [0.541, 3.18, 12.09], [3.985, 4.706, 6.452], [9.389, 1.226, 13.163], [3.107, 5.666, 13.953], [5.349, 4.508, 5.526], [6.988, 3.467, 7.36], [8.921, 1.992, 10.755], [3.427, 7.187, 13.477], [10.188, 5.199, 8.765], [9.614, 4.097, 7.726], [0.896, 7.821, 13.163], [8.946, 6.193, 9.049], [3.477, 3.138, 6.69], [1.709, 5.761, 11.495], [4.702, 2.614, 8.772], [4.999, 3.632, 12.94], [8.527, 7.628, 12.416], [4.024, 2.548, 10.303], [4.295, 1.884, 7.388], [9.526, 2.532, 12.165], [2.595, 9.152, 6.342], [4.532, 5.652, 7.702], [8.241, 4.316, 5.394], [0.747, 9.041, 8.261], [2.699, 3.538, 10.412], [0.729, 7.053, 11.775], [7.695, 7.873, 11.031], [9.695, 6.629, 11.822], [8.18, 1.117, 6.356], [0.695, 7.567, 5.983], [9.844, 1.242, 8.365], [0.072, 10.287, 6.162], [0.232, 5.026, 5.513], [1.201, 0.112, 10.715], [2.716, 5.594, 5.927], [6.854, 4.629, 6.208], [5.634, 1.477, 6.575], [7.288, 1.22, 8.766], [5.138, 2.768, 14.291], [9.772, 1.103, 6.714], [9.494, 10.299, 13.959], [5.046, 8.304, 7.155], [3.22, 8.6, 8.884], [7.391, 5.302, 10.919], [7.676, 6.598, 9.978], [6.85, 6.189, 6.718], [0.444, 9.472, 9.799], [0.929, 5.877, 7.942], [10.278, 2.436, 5.915], [2.414, 0.418, 11.815], [7.044, 1.832, 7.27], [4.472, 7.8, 17.002], [3.089, 3.054, 22.593], [2.892, 10.001, 20.484], [1.84, 6.546, 24.18], [5.943, 4.801, 24.604], [1.194, 4.899, 17.032], [0.309, 8.2, 19.328], [0.693, 4.797, 24.606], [1.84, 3.048, 24.18], [6.882, 8.703, 20.202], [8.338, 3.048, 22.594], [9.519, 1.225, 20.865], [4.055, 2.962, 19.175], [9.752, 8.296, 23.076], [7.09, 3.049, 24.18], [1.708, 1.177, 20.532], [2.599, 2.978, 20.542], [0.696, 8.297, 24.6], [4.502, 8.3, 23.075], [5.617, 10.05, 22.79], [4.426, 10.214, 18.979], [5.286, 4.846, 19.211], [8.964, 4.183, 18.257], [0.695, 1.299, 24.603], [8.337, 6.552, 22.593], [6.637, 9.549, 17.605], [6.608, 4.423, 16.642], [5.44, 8.299, 18.999], [3.136, 4.802, 24.552], [0.281, 4.944, 19.054], [0.366, 6.545, 22.79], [6.935, 1.011, 20.04], [1.715, 8.246, 20.845], [9.641, 8.517, 20.91], [8.284, 9.979, 20.538], [1.721, 6.741, 18.689], [0.368, 3.049, 22.79], [3.087, 10.048, 22.592], [4.219, 1.273, 20.956], [9.753, 4.797, 23.077], [4.314, 4.928, 20.95], [6.608, 3.46, 19.697], [0.42, 1.114, 18.768], [2.082, 1.317, 13.137], [8.387, 1.302, 24.551], [1.839, 10.047, 24.177], [4.831, 3.478, 16.17], [1.483, 9.798, 18.894], [4.136, 6.676, 19.07], [9.753, 1.299, 23.076], [5.945, 1.299, 24.605], [7.089, 6.549, 24.179], [8.494, 2.91, 20.08], [3.137, 8.299, 24.55], [2.847, 6.598, 20.591], [3.137, 1.3, 24.545], [4.271, 8.356, 20.856], [8.384, 4.8, 24.548], [4.502, 4.8, 23.077], [9.629, 4.448, 20.726], [8.388, 8.299, 24.552], [8.337, 10.05, 22.594], [8.05, 5.765, 17.393], [5.616, 3.049, 22.791], [3.088, 6.549, 22.593], [5.946, 8.302, 24.603], [8.587, 0.013, 15.355], [0.364, 10.048, 22.79], [3.786, 5.398, 15.396], [4.505, 1.299, 23.074], [7.091, 10.049, 24.181], [5.616, 6.551, 22.789], [3.218, 6.541, 17.13], [2.975, 2.517, 15.852], [9.653, 6.647, 18.555], [1.061, 3.004, 19.004], [5.322, 1.446, 19.202], [9.181, 5.094, 15.67], [0.227, 2.765, 15.095], [9.35, 9.568, 18.515], [8.3, 2.572, 16.302], [1.817, 1.286, 15.195], [8.265, 9.368, 16.924], [0.421, 4.57, 15.423], [0.897, 0.937, 16.813], [0.508, 10.0, 14.423], [2.238, 8.663, 14.251], [9.032, 1.7, 18.421], [8.286, 7.66, 16.409], [5.611, 1.963, 17.363], [6.583, 6.395, 18.647], [1.748, 4.885, 20.557], [2.918, 10.18, 15.154], [3.868, 7.784, 10.846], [4.046, 4.796, 17.598], [2.095, 7.554, 15.789], [1.5, 5.354, 14.089]]}, "structure_after_r2SCAN": {"cell_angstrom": [10.5, 10.5, 30.0], "elements": "Si O Si O Si O Si Si O O O Si O Si O O O Si O O O O Si O Si O O O O Si O O O O O O Si Si Si Si Si O O O O O Si O O O O O O O O O Si O O O Si Si O O O Si O Si O O Si Si O O Hf Hf O O Hf O Hf O O O O Hf Hf O Hf O Hf O O Hf O O O O O Hf O Hf O O O O Hf O O O O Hf O O Hf O O Hf Hf O O Hf O Hf Hf O Hf O O O Hf O O O Hf O O O O O O Hf Hf O Nb O O O Nb O O O Sr Nb Nb Nb O O Nb O O O O O O Sr O O O", "tags": "0101000011111101111111011001100100101110100001111000001000010100110100101212211221211221122211122111212111112212111122111222121212212212221212221111111111111111111111111", "positions_angstrom": [[3.743, 9.258, 7.491], [5.129, 2.752, 11.424], [0.996, 9.025, 6.65], [3.55, 0.907, 10.625], [5.669, 6.847, 7.658], [3.729, 0.395, 7.705], [1.188, 6.043, 6.331], [9.689, 3.949, 6.099], [8.976, 8.86, 13.079], [3.062, 9.286, 12.224], [8.581, 3.645, 12.701], [8.755, 0.904, 9.49], [0.702, 7.917, 10.474], [1.381, 4.057, 11.02], [6.398, 7.084, 9.083], [7.78, 6.346, 13.278], [3.629, 4.206, 12.871], [7.564, 4.915, 12.468], [0.187, 4.34, 9.985], [9.285, 9.894, 9.913], [6.124, 4.571, 13.02], [0.542, 3.099, 12.055], [3.985, 4.706, 6.452], [9.453, 1.074, 13.046], [3.204, 5.446, 13.82], [5.349, 4.508, 5.526], [6.988, 3.467, 7.36], [8.917, 1.95, 10.709], [3.561, 6.94, 13.266], [10.188, 5.199, 8.765], [9.614, 4.097, 7.726], [1.018, 7.656, 13.069], [8.946, 6.193, 9.049], [3.477, 3.138, 6.69], [1.766, 5.648, 11.385], [4.702, 2.614, 8.772], [5.043, 3.395, 12.913], [8.588, 7.451, 12.417], [4.029, 2.408, 10.276], [4.295, 1.884, 7.388], [9.535, 2.431, 12.119], [2.595, 9.152, 6.342], [4.532, 5.652, 7.702], [8.241, 4.316, 5.394], [0.747, 9.041, 8.261], [2.7, 3.388, 10.377], [0.741, 6.895, 11.709], [7.788, 7.768, 11.034], [9.74, 6.386, 11.907], [8.18, 1.117, 6.356], [0.695, 7.567, 5.983], [9.844, 1.242, 8.365], [0.072, 10.287, 6.162], [0.232, 5.026, 5.513], [1.172, -0.047, 10.728], [2.716, 5.594, 5.927], [6.854, 4.629, 6.208], [5.634, 1.477, 6.575], [7.288, 1.22, 8.766], [5.333, 2.541, 14.242], [9.772, 1.103, 6.714], [9.67, 10.149, 13.816], [5.046, 8.304, 7.155], [3.22, 8.6, 8.884], [7.365, 5.218, 10.864], [7.667, 6.539, 9.967], [6.85, 6.189, 6.718], [0.377, 9.375, 9.794], [0.929, 5.877, 7.942], [10.278, 2.436, 5.915], [2.498, 0.226, 11.684], [7.044, 1.832, 7.27], [4.884, 7.503, 16.741], [3.558, 2.639, 22.275], [3.311, 9.628, 20.188], [2.309, 6.131, 23.862], [6.412, 4.386, 24.285], [1.286, 4.518, 16.759], [0.748, 7.831, 19.042], [1.163, 4.382, 24.288], [2.31, 2.633, 23.861], [7.305, 8.311, 20.004], [8.808, 2.633, 22.276], [10.008, 0.819, 20.546], [4.474, 2.494, 18.635], [10.221, 7.881, 22.757], [7.56, 2.634, 23.862], [2.206, 0.845, 20.279], [3.127, 2.651, 20.186], [1.165, 7.882, 24.282], [4.972, 7.885, 22.757], [6.087, 9.635, 22.472], [4.837, 9.827, 18.724], [5.734, 4.495, 18.781], [9.259, 3.849, 18.098], [1.165, 0.884, 24.284], [8.806, 6.136, 22.275], [7.041, 9.196, 17.424], [6.725, 4.067, 16.793], [5.867, 7.939, 18.786], [3.606, 4.387, 24.234], [0.654, 4.529, 18.835], [0.835, 6.13, 22.472], [7.406, 0.616, 19.828], [2.169, 7.856, 20.531], [10.095, 8.1, 20.618], [8.725, 9.557, 20.253], [2.12, 6.346, 18.408], [0.837, 2.634, 22.471], [3.556, 9.633, 22.274], [4.708, 0.976, 20.618], [10.222, 4.382, 22.758], [4.703, 4.418, 20.569], [6.911, 2.978, 19.439], [0.794, 0.778, 18.622], [2.259, 1.162, 12.987], [8.857, 0.887, 24.233], [2.308, 9.632, 23.859], [4.99, 2.968, 16.191], [1.884, 9.462, 18.639], [4.571, 6.317, 18.786], [10.222, 0.884, 22.758], [6.414, 0.884, 24.287], [7.558, 6.134, 23.86], [8.825, 2.509, 19.868], [3.607, 7.884, 24.232], [3.28, 6.185, 20.294], [3.606, 0.885, 24.227], [4.704, 7.965, 20.578], [8.854, 4.385, 24.23], [4.972, 4.385, 22.758], [10.035, 4.03, 20.487], [8.857, 7.884, 24.234], [8.806, 9.635, 22.276], [8.455, 5.475, 17.243], [6.086, 2.634, 22.473], [3.557, 6.134, 22.275], [6.415, 7.886, 24.284], [8.828, -0.191, 15.236], [0.833, 9.633, 22.472], [3.966, 5.207, 15.215], [4.974, 0.884, 22.756], [7.56, 9.634, 23.863], [6.086, 6.136, 22.47], [3.584, 6.294, 16.88], [3.136, 2.25, 15.752], [10.053, 6.276, 18.312], [1.524, 2.644, 18.71], [5.809, 1.042, 18.924], [9.237, 4.677, 15.441], [0.414, 2.414, 14.892], [9.77, 9.214, 18.283], [8.435, 2.236, 16.185], [1.996, 1.018, 15.033], [8.659, 9.054, 16.719], [0.514, 4.233, 15.173], [1.14, 0.545, 16.618], [0.707, 9.856, 14.204], [2.443, 8.446, 14.076], [9.414, 1.38, 18.198], [8.727, 7.348, 16.188], [6.091, 1.427, 17.034], [7.017, 6.093, 18.48], [2.147, 4.504, 20.289], [3.165, 9.953, 14.925], [3.931, 7.548, 10.731], [4.207, 4.476, 17.392], [2.367, 7.371, 15.635], [1.592, 5.209, 13.975]]}, "run_times": ["melt and quench of 2 cells with the learned potential PET-MAD, 64 runs (169 atoms): 2,205 to 4,944 s each on 4 vCPUs (AMD EPYC, Intel Xeon).", "r²SCAN relaxation, 128 runs (169 atoms): 111 to 1,099 s each on 16 vCPUs (AMD EPYC, Intel Xeon).", "HSE06 single point, 4 runs (169 atoms): 455 to 618 s each on 16 vCPUs (AMD EPYC)."]}